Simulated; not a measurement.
{"formula": "InTaS2", "space_group": "P6_3/mmc", "property": "relaxed structure and formation energy", "method": {"name": "r²SCAN+rVV10", "program": "dft", "known_error": "On compounds with a large volume per atom in our tests, it missed measured formation enthalpies by 0.06 eV per atom and volumes by 1.7% on average. Its competing phases and elements may have used any of our builds. Put on one zero, their energies agreed within 0.13 meV per atom in nine of ten, but about one magnetic run in fifty ended in another state."}, "notes": ["A learned potential took the relaxation's first steps, and DFT finished it. No distortion of lower symmetry was looked for, except any that an order of spins or orbitals brings, so the crystal may be unstable against one.", "The values with spin–orbit coupling rest on a further run, with no atom moved. All the others leave it out.", "The hull is built from a list of measured and predicted phases of these elements, in the same method. Most of those were relaxed by a learned potential and then loosely by DFT, which in a few left the potential's cell as it was.", "In our tests the cohesive energies of 22 transition metals missed by 0.4 eV per atom on average, and a compound carries its elements' errors in proportion.", "The states at the Fermi level are averaged over about 0.1 eV.", "The formation energy is relative to fcc In, bcc Ta and orthorhombic S₈.", "The relaxed crystal is itself among the listed phases, one from the Materials Project."], "values": {"formation_energy_eV_per_atom": -0.981, "energy_above_hull_meV_per_atom": 41, "cohesive_energy_eV_per_atom": 5.27, "band_gap_eV": 0.0, "states_at_fermi_level_per_eV_per_atom": 0.36, "unenhanced_sommerfeld_coefficient_mJ_per_K2_per_mol_of_atoms": 0.85, "density_g_per_cm3": 7.44, "volume_Å3_per_atom": 20.07, "magnetic_order": "none", "formation_energy_with_spin_orbit_eV_per_atom": -0.976, "band_gap_with_spin_orbit_eV": 0.0, "states_at_fermi_level_with_spin_orbit_per_eV_per_atom": 0.37, "dimensions_of_bonding": 3, "is_polar": false, "nearest_neighbours_Å": {"Ta–S": 2.47, "In–S": 3.27}, "neighbours": {"In": "6 S at 3.27 Å and 6 In at 3.32 Å", "Ta": "6 S at 2.47 Å and 6 Ta at 3.32 Å [TaS₆ trigonal prism]", "S": "3 Ta at 2.47 Å and 3 In at 3.27 Å"}, "lowest_mixture_of_other_formulas": [{"formula": "In2Ta3S6", "space_group": "R32", "share_of_atoms": 0.917, "formation_energy_eV_per_atom": -1.07, "structure_is_from": "the Materials Project"}, {"formula": "In", "share_of_atoms": 0.083}], "energy_above_that_mixture_meV_per_atom": -1}, "structure": {"cell": {"a": 3.32, "c": 16.821}, "sites": [["In", "2a", 0, 0, 0], ["Ta", "2b", 0, 0, 0.25], ["S", "4f", "1/3", "2/3", 0.1572]], "relaxed_in": "r²SCAN+rVV10", "before_relaxation": {"source": "a calculated one from the Materials Project", "space_group": "P6_3/mmc", "cell": {"a": 3.311, "c": 17.34}, "sites": [["In", "2a", 0, 0, 0], ["Ta", "2b", 0, 0, 0.25], ["S", "4f", "1/3", "2/3", 0.1604]]}}, "notes_on_the_results": {"notes": ["Through its 6 S, In shares faces with 2 Ta, edges with 6 In, and corners with 12 Ta. Through its 6 S, Ta shares faces with 2 In, edges with 6 Ta, and corners with 12 In.", "The crystal lies 41 meV per atom above another structure of this formula, one from the Materials Project in space group P-6m2. That structure has a formation energy of −1.022 eV per atom and 20.4 Å³ per atom, and is listed with 4 atoms in its primitive cell. On its own mesh of k-points, that structure's gap is zero in r²SCAN+rVV10. The Materials Project or the COD lists a sample in that space group.", "No lower state came from starting with parallel or opposed spins. The first, coarse run had moments, which died in the relaxation."]}, "run_times": {"relaxation_and_ground_state": ["r²SCAN+rVV10 single point, 8 runs (8 atoms): from 7 s (363 k-points, light settings) to 15 s (363 k-points, spin-polarised, light settings) on 4 vCPUs (AMD EPYC), summing to 82 s.", "r²SCAN+rVV10 single point, 3 runs (spin-polarised, light settings): from 10 s (16 atoms, 162 k-points) to 20 s (32 atoms, 108 k-points) on 16 vCPUs (AMD EPYC), summing to 41 s.", "r²SCAN+rVV10 relaxation, 3 runs (8 atoms): from 10 s (363 k-points, spin-polarised, 6 steps) to 12 s (363 k-points, spin-polarised, 7 steps) on 16 vCPUs (AMD EPYC), summing to 32 s.", "r²SCAN+rVV10 single point with band energies (8 atoms, 432 k-points, bands at 138 k-points): 9 s on 16 vCPUs (AMD EPYC).", "r²SCAN+rVV10 single point with density of states (8 atoms, 162 k-points, 1,296-point k-mesh for the density of states): 11 s on 4 vCPUs (AMD EPYC).", "r²SCAN+rVV10+SOC single point with density of states (8 atoms, 162 k-points, 1,296-point k-mesh for the density of states): 12 s on 16 vCPUs (AMD EPYC).", "Together these used 31 vCPU-minutes."]}}